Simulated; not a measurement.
{"formula": "C16H22N2O5", "space_group": "P1", "property": "orbital make-up of the electronic states", "method": {"name": "r²SCAN+rVV10, with Löwdin's projections of the states", "program": "our DFT code", "known_error": "In our tests on 61 crystals, our DFT code and VASP agreed within 0.05 eV on a centre and 1 point on a share nine times in ten, but another choice of orbitals often changes a share by 10 to 60% of itself, and typically moves a centre by 0.1 eV, or by 0.3 for an early metal's d and 0.7 for a metal's p."}, "notes": ["Our DFT code projects the states on free atoms' orbitals, made orthogonal by Löwdin's method, and our own script averages over energy, so counts and shares are approximate.", "A shell's centre is the mean energy of the middle 80% of its filled states, over all its element's atoms, and its marks are the means around their 10% and 90% points. Its count includes its share of the bonds, so a formally empty shell has one too.", "Energies are from the valence-band top, and states are counted down to −12 eV. A shell may have gaps between its marks, so its centre is a mean and needn't be a level. Weight in a distant band can pull a mark far out, and the centre too.", "The shares of the highest filled and the lowest empty state are means over any states that are degenerate with them. Those within 0.3 eV can differ, since a flatter band nearby can outweigh that state.", "The rest of the states lies in shells that aren't named, such as most elements' outer s, or in no orbital, as between the atoms.", "The remaining notes are on the crystal's structure and ground state.", "In a crystal of molecules, the gap in r²SCAN+rVV10 was typically 35 to 45% narrower than by G₀W₀ in our tests."], "caution": "Some of these results are doubtful; see the notes after them.", "structure": {"cell": {"a": 5.023, "b": 5.454, "c": 13.994, "alpha": 83.19, "beta": 81.6, "gamma": 88.49}, "sites": [["C", "1a", 0, 0, 0], ["C", "1a", 0.0244, 0.2075, 0.585], ["C", "1a", 0.1021, 0.7877, 0.6678], ["C", "1a", 0.1159, 0.5329, 0.3961], ["C", "1a", 0.1689, 0.7305, 0.3236], ["C", "1a", 0.1942, 0.4654, 0.7947], ["C", "1a", 0.2145, 0.1618, 0.9373], ["C", "1a", 0.3246, 0.341, 0.9967], ["C", "1a", 0.3988, 0.7219, 0.2445], ["C", "1a", 0.4325, 0.0012, 0.8889], ["C", "1a", 0.7386, 0.4704, 0.171], ["C", "1a", 0.7186, 0.7468, 0.4637], ["C", "1a", 0.7732, 0.9432, 0.391], ["C", "1a", 0.8931, 0.5431, 0.4677], ["C", "1a", 0.914, 1.0105, 0.665], ["C", "1a", 1.0006, 0.9381, 0.3217], ["H", "1a", 0.0499, 0.0904, 0.2654], ["H", "1a", 0.1188, 0.7064, 0.5992], ["H", "1a", 0.0834, 0.9092, 0.063], ["H", "1a", 0.2463, 0.3729, 0.397], ["H", "1a", 0.168, 0.472, 0.0208], ["H", "1a", 0.3027, 0.8465, 0.6753], ["H", "1a", 0.3549, 0.9057, 0.8347], ["H", "1a", 0.3901, 0.2371, 0.0608], ["H", "1a", 0.4945, 0.4429, 0.9543], ["H", "1a", 0.4928, 0.8616, 0.9444], ["H", "1a", 0.6078, 0.1077, 0.8552], ["H", "1a", 0.5418, 0.7514, 0.5181], ["H", "1a", 0.6895, 0.5601, 0.102], ["H", "1a", 0.6378, 0.1012, 0.3891], ["H", "1a", 0.6392, 0.3157, 0.5686], ["H", "1a", 0.7105, 0.9599, 0.6565], ["H", "1a", 0.7626, 0.2724, 0.1695], ["H", "1a", 0.8156, 0.5652, 0.7669], ["H", "1a", 0.9203, 0.5519, 0.1873], ["H", "1a", 0.8241, 0.1078, 0.0256], ["H", "1a", 0.8992, 0.0899, 0.7339], ["H", "1a", 0.9363, 0.8593, 0.9589], ["O", "1a", 0.0656, 0.3016, 0.8647], ["O", "1a", 0.2687, 0.2377, 0.5617], ["O", "1a", 0.4392, 0.4855, 0.7741], ["O", "1a", 0.465, 0.8918, 0.1818], ["O", "1a", 0.521, 0.5, 0.2477], ["N", "1a", 0.8369, 0.3495, 0.5433], ["N", "1a", 1.0141, 0.6072, 0.7498]], "relaxed_in": "r²SCAN+rVV10", "starting_structure": "a measured one from the Crystallography Open Database"}, "values": {"filled_shells": {"C 2p": {"electrons_per_atom": 2.7, "centre_eV": -4.8, "lower_mark_eV": -8.8, "upper_mark_eV": -1.7}, "H 1s": {"electrons_per_atom": 0.7, "centre_eV": -5.12, "lower_mark_eV": -9.9, "upper_mark_eV": -2.6}, "O 2p": {"electrons_per_atom": 4.5, "centre_eV": -3.48, "lower_mark_eV": -7.5, "upper_mark_eV": -0.8}, "N 2p": {"electrons_per_atom": 3.9, "centre_eV": -5.37, "lower_mark_eV": -10.2, "upper_mark_eV": -0.4}}, "shares_within_0.3_eV_of_the_valence_band_top_percent": {"C 2p": 54, "N 2p": 28, "O 2p": 15, "H 1s": 2, "the rest": 1}, "shares_within_0.3_eV_of_the_conduction_band_bottom_percent": {"C 2p": 78, "O 2p": 17, "H 1s": 1, "the rest": 4}, "shares_of_the_highest_filled_state_percent": {"C 2p": 56, "N 2p": 28, "O 2p": 13, "H 1s": 2, "the rest": 1}, "shares_of_the_lowest_empty_state_percent": {"C 2p": 78, "O 2p": 16, "H 1s": 1, "the rest": 5}}, "ground_state": {"method": "r²SCAN+rVV10", "program": "our DFT code", "energy_above_hull_meV_per_atom": 141, "magnetic_order": "none"}, "notes_on_the_results": {"notes": ["What a shell has below the lowest energy that is counted, as in the 2s bands of N, O and F, is left out, so its count can be short. That limit may run through a band here, so the marks and centres of N 2p may depend on it.", "The remaining notes are on the crystal's structure and ground state.", "Its volume ends 11% smaller and its cell's c ends 6% shorter than in the measured structure from which it began. The calculation leaves out thermal and zero-point expansion."]}, "run_times": {"this_property": ["Our DFT code, r²SCAN+rVV10 single point with density of states (45 atoms, 75 k-points, 440-point k-mesh for the density of states): 4.2 min on 16 vCPUs (Intel Xeon)."]}}